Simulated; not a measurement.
{"material": "amorphous SiO₂/largely crystalline HfO₂ with an oxide layer of 75% Al and 25% Ti", "family": "dipole layers between amorphous silica and largely crystalline hafnia", "design": {"dopant": "Al", "codopant": "Ti", "share": 25}, "added_cations_1e14_per_cm2": {"Al": 5.44, "Ti": 1.81}, "method": "Learned potentials made this structure. NEP89 quenched the two films, and PET-MAD relaxed them, and then, with every mass set to 25 u, melted the middle of the stack at 5000 K, held it at 3200 K for 4.5 ps, cooled it to 1400 K in 9 ps and then to 100 K, and relaxed it. r²SCAN at 500 eV (PAW, Γ point, dipole correction) then relaxed it for up to 12 steps, towards 0.12 eV/Å. Atoms tagged 0 stayed where the potentials put them, and those tagged 2 moved as one body. The undoped stacks' and crystalline oxides' values were calculated beforehand in the DFT code, with the same PAW files. A threshold shift is the vacuum step of a blank, which is the same stack with a layer of HfO₂, less this stack's.", "check_against_measurements": "This method missed its check: for six elements, differences between mean shifts were 0.32 V off, where 0.25 was allowed and predicting no change gives 0.44. That supports a large change's direction, and not its size. The other quantities are unchecked. Measured with Al alone, in other stacks: +40 mV for each 10¹⁴/cm² (Suarez-Segovia et al., IEEE Electron Device Letters), and +0.12 V for 0.56 nm of its oxide (Zheng et al., IEEE Transactions on Electron Devices, 2022). Measured with Ti alone, in other stacks: about +0.25 V for 1 nm of its oxide (Maeng et al., Applied Physics Letters 96, 082905, 2010).", "limits": "There is no silicon channel, gate metal or fixed charge, and the layer was put at the interface by hand. The potentials have no explicit long-range electrostatics. PET-MAD's energies favour large dipoles more than r²SCAN's do, so it probably exaggerates differences between layers. The slab's free faces can set its gap. The melt's height is fixed by an assumed volume for each oxide, which the added thickness mostly repeats.", "note": "This is one small glass. Its step scatters from glass to glass by 0.6 to 1.2 V, depending on the layer, so only the mean of many is a prediction. A state's shares are as the DFT code divides it among the atoms, and another division would give other shares.", "zero_of_the_shifts": "The blank only adds HfO₂ to HfO₂, which should shift nothing, yet its vacuum step lies 0.26 ± 0.05 V from that of the stack with no layer, for an unknown cause. So the zero of these shifts is unsure by about that much, and those from the blank were mostly more negative than the measured ones.", "threshold_shift_of_all_cells_V": {"mean": 0.167, "standard_error": 0.069, "cells": 128, "mean_from_the_stack_with_no_layer": 0.431}, "r2SCAN": {"vacuum_step_hafnia_less_silica_eV": 0.09, "slab_gap_eV": 2.103, "highest_filled_state_shares": {"O": 0.96, "Si": 0.0, "Hf": 0.04, "Al": 0.0, "Ti": 0.0}, "lowest_empty_state_shares": {"O": 0.21, "Si": 0.02, "Hf": 0.03, "Al": 0.0, "Ti": 0.75}, "threshold_shift_V": -1.698, "largest_force_left_eV_per_angstrom": 0.088, "dopants": {"Al": {"effective_coordination_number": 4.24, "oxygen_bond_angstrom": 1.801, "share_of_its_oxygens_on_Si": 0.14, "share_of_its_oxygens_on_Hf": 0.86}, "Ti": {"effective_coordination_number": 3.65, "oxygen_bond_angstrom": 1.827, "share_of_its_oxygens_on_Si": 0.57, "share_of_its_oxygens_on_Hf": 0.43}}, "Si_O_Si_bridges": 41, "oxygens_on_one_Si": 14, "O_O_bonds": 0}, "structure_from_the_learned_potentials": {"cell_angstrom": [10.5, 10.5, 29.0], "elements": "O O O Si O Si O Si O O O Si Si O Si O Si O O Si O O O Si Si O O O Si Si O Si O Si O Si O Si O Si O O Si O Si O O O O Si O O O O O O O O O O Si O Si O Si O O O O O Si O Hf Hf O Hf O O O O O O Hf O Hf Hf O Hf O Hf O O O O O Hf Hf Hf O O Hf O Hf O O O O Hf Hf O O O Hf O O O Hf O O Hf O O O Hf O O O O O O Hf O Hf O O O Hf O O Hf O O Hf O Al O O O O Ti O Al O O O Al Al Ti O Al O O O Al O", "tags": "111010011010001111101001000000111001010101100100101101010011110010001110222112122122121111221112111212121121212122121122212221212111212212121221111111111111111111111", "positions_angstrom": [[2.425, 5.942, 10.138], [3.845, 2.265, 12.521], [4.483, 0.438, 10.081], [3.048, 6.274, 8.704], [5.76, 5.87, 10.046], [3.704, 4.766, 6.238], [3.866, 1.414, 7.749], [3.408, 10.109, 11.051], [10.442, 8.552, 12.664], [5.513, 8.206, 5.624], [6.869, 4.802, 12.249], [8.765, 9.824, 6.556], [5.03, 0.634, 8.566], [2.208, 0.648, 5.8], [1.094, 7.841, 13.519], [6.34, 7.542, 12.656], [5.648, 7.257, 9.223], [8.14, 9.297, 11.689], [8.494, 1.647, 10.184], [8.962, 6.721, 6.748], [4.403, 7.975, 14.863], [8.94, 5.704, 8.027], [10.147, 10.12, 5.712], [1.992, 5.758, 11.665], [7.987, 1.631, 8.543], [7.657, 6.452, 5.777], [0.04, 3.918, 9.184], [5.44, 9.821, 7.674], [5.764, 9.775, 6.067], [8.961, 4.293, 8.824], [4.32, 9.134, 11.933], [7.309, 7.94, 11.459], [0.985, 1.366, 9.239], [3.611, 1.467, 6.148], [2.461, 5.691, 5.635], [7.123, 6.573, 16.261], [8.666, 0.412, 7.746], [9.236, 1.949, 11.614], [1.766, 6.825, 7.882], [1.086, 10.243, 9.35], [6.324, 6.992, 7.821], [7.974, 4.345, 10.163], [3.652, 3.38, 11.426], [6.371, 1.542, 8.616], [6.106, 6.777, 6.216], [9.632, 0.611, 12.512], [8.414, 3.063, 7.894], [5.112, 5.533, 5.812], [2.407, 9.519, 9.909], [1.471, 6.856, 6.273], [6.502, 8.297, 10.083], [10.326, 9.763, 10.272], [4.819, 0.511, 5.472], [3.078, 4.694, 12.231], [8.879, 8.308, 7.152], [5.137, 3.541, 10.697], [3.632, 4.993, 7.859], [3.628, 3.132, 5.826], [2.136, 7.109, 12.548], [0.164, 2.66, 11.364], [9.696, 9.631, 11.748], [8.473, 6.772, 11.297], [1.202, 9.896, 6.218], [1.726, 8.403, 5.739], [6.359, 4.585, 10.743], [1.096, 9.805, 7.823], [4.09, 7.516, 8.902], [7.354, 10.024, 5.74], [6.617, 9.606, 14.325], [2.519, 3.146, 10.265], [0.974, 2.794, 9.968], [10.402, 6.494, 6.006], [4.174, 9.421, 23.094], [9.431, 9.416, 23.106], [5.321, 0.668, 23.528], [0.958, 8.197, 16.398], [6.01, 2.679, 17.172], [0.395, 2.416, 21.71], [1.643, 7.655, 19.809], [5.646, 5.92, 21.709], [5.317, 4.171, 23.523], [8.371, 9.793, 17.886], [4.17, 5.918, 23.094], [8.177, 2.416, 21.523], [9.794, 1.935, 14.705], [1.512, 0.668, 21.992], [8.221, 2.195, 18.251], [4.426, 8.947, 16.612], [8.37, 7.354, 15.56], [7.047, 4.142, 14.126], [0.398, 9.418, 21.711], [8.172, 5.92, 21.523], [6.6, 0.57, 19.897], [8.202, 0.993, 15.536], [2.363, 2.572, 17.705], [1.507, 7.667, 21.988], [6.523, 2.444, 19.217], [7.795, 9.41, 15.874], [5.94, 10.354, 17.024], [2.881, 0.673, 23.467], [4.181, 1.732, 17.172], [0.074, 7.662, 23.521], [7.906, 5.854, 19.408], [5.316, 7.668, 23.525], [7.047, 7.618, 19.755], [0.013, 1.574, 16.649], [8.135, 0.668, 23.485], [6.567, 9.398, 18.884], [4.171, 2.418, 23.096], [0.733, 9.487, 17.994], [2.92, 5.915, 21.505], [2.738, 7.961, 17.218], [1.508, 4.166, 21.989], [2.926, 9.429, 21.506], [3.207, 10.489, 17.242], [5.652, 9.421, 21.715], [2.547, 9.432, 19.137], [3.384, 2.535, 15.468], [2.877, 4.169, 23.462], [9.429, 2.414, 23.106], [0.392, 5.915, 21.706], [1.808, 4.09, 19.799], [8.132, 7.669, 23.479], [6.762, 4.169, 22.005], [0.074, 4.165, 23.524], [1.97, 0.75, 19.82], [2.924, 2.416, 21.505], [5.956, 2.599, 14.342], [2.878, 7.67, 23.457], [1.227, 1.339, 14.498], [1.107, 5.844, 19.147], [0.502, 3.744, 15.38], [9.426, 5.914, 23.105], [6.322, 7.849, 16.925], [8.131, 4.167, 23.479], [8.181, 9.426, 21.524], [9.861, 5.364, 15.656], [0.078, 0.665, 23.526], [0.491, 6.298, 17.169], [6.766, 0.669, 22.009], [0.532, 6.852, 14.699], [5.651, 2.418, 21.715], [6.761, 7.669, 22.006], [9.781, 5.47, 19.382], [4.379, 1.92, 14.111], [4.402, 2.232, 19.121], [4.014, 0.183, 14.38], [0.387, 5.372, 11.776], [6.753, 4.317, 19.857], [9.074, 5.246, 12.008], [2.293, 0.197, 12.087], [1.617, 2.423, 16.088], [4.56, 8.978, 18.837], [1.772, 8.99, 14.48], [6.328, 5.566, 15.296], [2.315, 0.108, 13.822], [9.954, 0.038, 17.369], [5.229, 8.779, 13.512], [8.662, 2.886, 12.841], [2.631, 2.446, 19.57], [8.464, 3.539, 15.567], [8.94, 5.374, 13.794], [7.962, 5.671, 17.346], [7.641, 2.295, 16.634], [9.892, 9.509, 15.829]]}, "structure_after_r2SCAN": {"cell_angstrom": [10.5, 10.5, 29.0], "elements": "O O O Si O Si O Si O O O Si Si O Si O Si O O Si O O O Si Si O O O Si Si O Si O Si O Si O Si O Si O O Si O Si O O O O Si O O O O O O O O O O Si O Si O Si O O O O O Si O Hf Hf O Hf O O O O O O Hf O Hf Hf O Hf O Hf O O O O O Hf Hf Hf O O Hf O Hf O O O O Hf Hf O O O Hf O O O Hf O O Hf O O O Hf O O O O O O Hf O Hf O O O Hf O O Hf O O Hf O Al O O O O Ti O Al O O O Al Al Ti O Al O O O Al O", "tags": "111010011010001111101001000000111001010101100100101101010011110010001110222112122122121111221112111212121121212122121122212221212111212212121221111111111111111111111", "positions_angstrom": [[2.419, 5.954, 10.13], [3.817, 2.297, 12.492], [4.521, 0.459, 10.086], [3.048, 6.274, 8.704], [5.761, 5.898, 10.073], [3.704, 4.766, 6.238], [3.866, 1.414, 7.749], [3.452, 10.099, 11.025], [10.473, 8.659, 12.67], [5.513, 8.206, 5.624], [6.936, 4.911, 12.266], [8.765, 9.824, 6.556], [5.03, 0.634, 8.566], [2.208, 0.648, 5.8], [1.156, 7.952, 13.49], [6.455, 7.662, 12.652], [5.653, 7.268, 9.229], [8.208, 9.374, 11.574], [8.533, 1.694, 10.169], [8.962, 6.721, 6.748], [4.591, 8.095, 14.841], [8.94, 5.704, 8.027], [10.147, 10.12, 5.712], [2.025, 5.8, 11.67], [7.987, 1.631, 8.543], [7.657, 6.452, 5.777], [0.04, 3.918, 9.184], [5.44, 9.821, 7.674], [5.764, 9.775, 6.067], [8.961, 4.293, 8.824], [4.359, 9.122, 11.898], [7.39, 7.999, 11.411], [1.124, 1.425, 9.128], [3.611, 1.467, 6.148], [2.461, 5.691, 5.635], [7.292, 6.776, 16.195], [8.666, 0.412, 7.746], [9.304, 2.028, 11.579], [1.766, 6.825, 7.882], [1.163, 10.307, 9.327], [6.324, 6.992, 7.821], [7.97, 4.368, 10.142], [3.688, 3.438, 11.415], [6.371, 1.542, 8.616], [6.106, 6.777, 6.216], [9.616, 0.705, 12.536], [8.414, 3.063, 7.894], [5.112, 5.533, 5.812], [2.473, 9.537, 9.851], [1.471, 6.856, 6.273], [6.534, 8.317, 10.049], [10.416, 9.91, 10.293], [4.819, 0.511, 5.472], [3.14, 4.762, 12.224], [8.879, 8.308, 7.152], [5.202, 3.572, 10.751], [3.632, 4.993, 7.859], [3.628, 3.132, 5.826], [2.152, 7.184, 12.498], [0.299, 2.57, 11.316], [9.746, 9.74, 11.745], [8.534, 6.818, 11.246], [1.202, 9.896, 6.218], [1.726, 8.403, 5.739], [6.407, 4.638, 10.776], [1.096, 9.805, 7.823], [4.09, 7.516, 8.902], [7.354, 10.024, 5.74], [6.744, 9.817, 14.24], [2.583, 3.228, 10.222], [1.051, 2.823, 9.915], [10.402, 6.494, 6.006], [4.43, 9.631, 22.997], [9.687, 9.626, 23.009], [5.577, 0.878, 23.431], [1.112, 8.352, 16.363], [6.216, 2.845, 17.094], [0.65, 2.626, 21.613], [1.836, 7.859, 19.734], [5.902, 6.13, 21.612], [5.573, 4.38, 23.426], [8.519, 9.99, 17.821], [4.426, 6.127, 22.996], [8.433, 2.626, 21.426], [9.978, 2.087, 14.669], [1.768, 0.878, 21.895], [8.425, 2.406, 18.217], [4.588, 9.086, 16.592], [8.455, 7.582, 15.403], [7.124, 4.288, 14.16], [0.653, 9.628, 21.614], [8.428, 6.129, 21.426], [6.804, 0.777, 19.81], [8.372, 1.169, 15.479], [2.572, 2.749, 17.636], [1.762, 7.876, 21.891], [6.719, 2.655, 19.165], [7.925, 9.602, 15.796], [6.088, 10.527, 16.953], [3.136, 0.882, 23.37], [4.397, 1.885, 17.109], [0.33, 7.872, 23.424], [8.15, 6.054, 19.333], [5.572, 7.878, 23.428], [7.291, 7.815, 19.676], [0.19, 1.716, 16.591], [8.391, 0.878, 23.388], [6.748, 9.581, 18.849], [4.427, 2.627, 22.999], [0.907, 9.657, 17.942], [3.176, 6.124, 21.408], [2.896, 8.124, 17.157], [1.764, 4.376, 21.892], [3.181, 9.639, 21.409], [3.386, 10.648, 17.181], [5.908, 9.631, 21.618], [2.734, 9.626, 19.081], [3.55, 2.628, 15.401], [3.133, 4.379, 23.365], [9.684, 2.623, 23.009], [0.648, 6.125, 21.609], [2.049, 4.285, 19.711], [8.387, 7.878, 23.382], [7.018, 4.378, 21.908], [0.33, 4.375, 23.427], [2.183, 0.958, 19.734], [3.18, 2.626, 21.408], [6.061, 2.718, 14.217], [3.134, 7.88, 23.36], [1.385, 1.469, 14.432], [1.323, 6.031, 19.111], [0.655, 3.891, 15.344], [9.682, 6.124, 23.008], [6.498, 8.02, 16.913], [8.386, 4.377, 23.382], [8.436, 9.636, 21.426], [9.997, 5.509, 15.678], [0.334, 0.875, 23.429], [0.658, 6.47, 17.135], [7.022, 0.879, 21.912], [0.619, 6.973, 14.675], [5.907, 2.628, 21.618], [7.017, 7.879, 21.909], [10.005, 5.588, 19.302], [4.504, 2.001, 14.029], [4.606, 2.419, 19.038], [4.143, 0.263, 14.274], [0.444, 5.354, 11.798], [6.982, 4.539, 19.756], [9.127, 5.31, 12.045], [2.326, 0.2, 12.03], [1.799, 2.58, 16.043], [4.742, 9.134, 18.783], [1.882, 9.097, 14.417], [6.442, 5.708, 15.34], [2.432, 0.208, 13.759], [10.117, 0.187, 17.32], [5.352, 8.932, 13.485], [8.81, 3.092, 12.732], [2.844, 2.644, 19.486], [8.61, 3.68, 15.515], [9.014, 5.514, 13.802], [8.255, 5.897, 17.222], [7.852, 2.45, 16.608], [10.037, 9.665, 15.79]]}, "run_times": ["melt and quench of 2 cells with the learned potential PET-MAD, 64 runs (165 atoms): 2,324 to 6,083 s each on 4 vCPUs (AMD EPYC, Intel Xeon).", "r²SCAN relaxation, 128 runs (165 atoms): 109 to 715 s each on 16 vCPUs (AMD EPYC, Intel Xeon).", "HSE06 single point, 4 runs (165 atoms): 461 to 932 s each on 16 vCPUs (AMD EPYC, Intel Xeon)."]}